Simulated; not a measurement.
{"formula": "TbPtAl", "space_group": "Pnma", "property": "surface energy and work function", "of": {"face": "(0 0 1)", "termination": "Tb, with Pt at 0.50 Å beneath it as cut"}, "method": {"name": "r²SCAN on a slab", "program": "our DFT code", "known_error": "In our r²SCAN tests, work functions were 0.2 eV too low on average and up to 0.7 (37 faces of 16 crystals), and five elements' mean surface energies within 21% of measurement; compounds' are untested."}, "notes": ["The surface stress is rough: in our test on one face of a metal, it went from 0.8 to 1.9 N/m with the mesh and the thickness.", "The cut breaks 19.6 Tb–Al (3.06 to 3.19 Å), 13.1 Tb–Pt (3.03 Å), 6.5 Pt–Al (2.62 Å) and 6.5 Tb–Tb (3.62 Å) bonds per nm², for the two new faces together.", "The slab is bare and stoichiometric. A learned potential (PET-OMat) chose its cut and starting positions, from which r²SCAN relaxed it. A reconstruction may have been missed, and no other thickness was tried.", "The values leave out spin–orbit coupling.", "The remaining notes are on the crystal's structure and ground state.", "Tb is calculated as trivalent, with its 4f electrons held in the core, so their moment and levels are left out. Its PAW file is pslibrary's, regenerated with an added f projector that was set by agreement with VASP.", "The ground state's values with spin–orbit coupling are our DFT code's without it, plus the changes that VASP finds in r²SCAN, since our DFT code can't add it with our PAW files that hold 4f electrons in the core."], "caution": "The crystal's structure or ground state is in some doubt; see the notes after the results.", "structure": {"cell": {"a": 6.913, "b": 4.421, "c": 7.718}, "sites": [["Tb", "4c", 0.03, 0.25, 0.181], ["Pt", "4c", 0.274, 0.25, 0.8836], ["Al", "4c", 0.1435, 0.25, 0.5643]], "relaxed_in": "r²SCAN", "starting_structure": "a calculated one from the Materials Project", "slab": {"atoms": 24, "thickness_A": 15.4, "surface_cell": {"a": 4.42, "b": 6.91, "gamma": 90.0}}}, "values": {"surface_energy_J_per_m2": 1.58, "work_function_eV": 3.22, "tensile_surface_stress_averaged_over_directions_N_per_m": 2.3, "outer_atoms_move_out_from_slab_middle_A": {"Tb": -0.04}}, "ground_state": {"method": "r²SCAN", "program": "our DFT code", "energy_above_hull_meV_per_atom": 0, "magnetic_order_without_4f_moments": "none"}, "notes_on_the_results": {"notes": ["The remaining notes are on the crystal's structure and ground state.", "Learned potentials relaxed some other structures of this formula and put them higher, and DFT didn't calculate them, so one may still be lower."]}, "run_times": {"this_property": ["The learned potential PET-OMat, first guess at the structure, which DFT may not use (12 atoms): 13 s on 4 vCPUs (AMD EPYC).", "The learned potential PET-OMat, screening and relaxations of candidate slabs, 3 runs (at most 112 atoms): from 36 s (1 face) to 3.4 min (13 faces) on 16 vCPUs (AMD EPYC), summing to 4.6 min.", "Our DFT code, r²SCAN relaxation in a fixed cell, 3 runs (24 atoms, cell with vacuum, 5 steps): from 38 s (54 k-points) to 48 s (36 k-points) on 16 vCPUs (Intel Xeon), summing to 2.1 min.", "Our DFT code, r²SCAN single point, 6 runs: from 11 s (12 atoms, 936 k-points) to 77 s (24 atoms, 104 k-points, cell with vacuum) on 16 vCPUs, summing to 3.4 min.", "Together these used 2.7 vCPU-hours.", "These runs were for 3 cuts of its faces together."]}}